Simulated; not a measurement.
{"formula": "Pr2USe5", "space_group": "Pnma", "property": "band gap", "method": {"name": "HSE06, without phonons or spin–orbit coupling", "program": "our DFT code", "known_error": "We have no test on such magnets, and in our tests on four magnetic dioxides of actinides HSE06 missed the measured gap by 0.3 eV on average."}, "notes": ["Real 4f levels can lie within the gap, and absorb light below it.", "HSE06 with spin–orbit coupling isn't set up here for magnets.", "Spin–orbit coupling, which is left out, splits a partly filled f shell, and may change this gap markedly.", "The remaining notes are on the crystal's structure and ground state.", "Pr is calculated as trivalent, with its 4f electrons held in the core, so their moment and levels are left out. Its PAW file is pslibrary's, regenerated with an added f projector that was set by agreement with VASP.", "A partly filled 5f shell has several states in r²SCAN, and a calculation can end in one that is up to 0.1 eV per atom above the lowest, with another gap and another ranking of the magnetic orders.", "The ground state's moments on uranium are the spins alone, without the orbital moments that spin–orbit coupling brings. The real moments on uranium, and their order, may be quite different, or they may vanish.", "r²SCAN puts the filled 5f levels of uranium too high and the empty ones too low, so the real gap may be much wider than r²SCAN's.", "r²SCAN+rVV10 can choose the wrong magnetic order, or give one to a crystal that really has none."], "caution": "The crystal's structure or ground state is in some doubt; see the notes after the results.", "structure": {"cell": {"a": 12.394, "b": 8.493, "c": 7.883}, "sites": [["Pr", "8d", 0.1775, 0.0006, 0.0249], ["U", "4c", 0.4895, 0.25, 0.0752], ["Se", "4c", 0.2147, 0.25, 0.3043], ["Se", "4c", 0.3152, 0.25, 0.8304], ["Se", "4c", 0.4993, 0.25, 0.4575], ["Se", "8d", 0.094, 0.0437, 0.6647]], "relaxed_in": "r²SCAN+rVV10", "starting_structure": "a calculated one from the Materials Project"}, "values": {"band_gap_eV": 1.43, "gap_type": "direct", "valence_top_at": "Γ", "conduction_bottom_at": "Γ", "least_direct_gap_eV": 1.43, "band_gap_with_spin_orbit_eV": null}, "ground_state": {"method": "r²SCAN+rVV10", "program": "our DFT code", "energy_above_hull_meV_per_atom": 0, "band_gap_eV": 0.32, "magnetic_order_without_4f_moments": "antiferromagnetic", "kind_of_order_is_decided_in_this_method": false}, "notes_on_the_results": {"notes": ["The remaining notes are on the crystal's structure and ground state.", "The magnetic order is undecided, since the lowest states are too close to rank with confidence.", "The gap depends on the order: in r²SCAN+rVV10 and on the same k-points, another state, with a net moment of 2.0 μB per formula unit, has a gap that is 0.09 eV narrower.", "A further run in VASP shows that spin–orbit coupling may open, close or invert a gap in the ground state."]}, "run_times": {"this_property": ["Our DFT code, HSE06 single point with band energies, 2 runs (32 atoms, 8 k-points, bands at 4 k-points, spin-polarised): 36 to 63 min each on 32 vCPUs (AMD EPYC).", "Our DFT code, PBEsol+U single point, 2 runs (32 atoms, 4 k-points, spin-polarised): 64 s to 1.9 min each on 4 vCPUs (AMD EPYC).", "Our DFT code, PBEsol+U search for the lowest filling of the orbitals (32 atoms, 4 k-points, spin-polarised, light settings): 6.8 min on 16 vCPUs (AMD EPYC).", "Together these used 55 vCPU-hours."]}}